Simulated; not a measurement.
{"formula": "C16H18Cl2N4", "space_group": "P-1", "property": "electric field gradients and quadrupole couplings", "method": {"name": "r²SCAN+rVV10", "program": "dft", "known_error": "In our tests on 74 crystals, 83 quadrupole couplings of various elements lay typically 10% from the measured ones, and within 25% four times in five, though small ones can be far off."}, "notes": ["The gradients are for atoms at rest. Vzz is the tensor's principal value of largest size. A coupling is the size of eQVzz/h, for the isotope's tabulated quadrupole moment Q (Stone, IAEA, INDC(NDS)-0833, 2021). A site's number counts its element's sites in the structure's order.", "Our tests had no ²H, and no ¹⁴N in a molecule. Where water or a CH₃, NH₃ or NH₄ group turns, a measured coupling is an average, and can be far smaller.", "The remaining notes are on the crystal's structure and ground state.", "In a crystal of molecules, the gap in r²SCAN+rVV10 was typically 35 to 45% narrower than by G₀W₀ in our tests."], "structure": {"cell": {"a": 5.711, "b": 6.075, "c": 11.958, "alpha": 78.42, "beta": 85.33, "gamma": 68.93}, "sites": [["C", "2i", 0.0184, 0.2127, 0.1856], ["C", "2i", 0.2046, 0.7987, 0.9757], ["C", "2i", 0.2229, 0.9575, 0.0547], ["C", "2i", 0.2133, 0.6626, 0.7509], ["C", "2i", 0.2603, 0.43, 0.7349], ["C", "2i", 0.3849, 0.7718, 0.7033], ["C", "2i", 0.3819, 0.5851, 0.3655], ["C", "2i", 0.4077, 0.3529, 0.3563], ["H", "2i", 0.1575, 0.6459, 0.026], ["H", "2i", 0.091, 0.3499, 0.1364], ["H", "2i", 0.1649, 0.0954, 0.2465], ["H", "2i", 0.1342, 0.3346, 0.7708], ["H", "2i", 0.364, 0.8537, 0.1197], ["H", "2i", 0.2845, 0.1011, 0.0041], ["H", "2i", 0.2717, 0.2736, 0.3951], ["H", "2i", 0.3869, 0.7251, 0.9345], ["H", "2i", 0.3587, 0.9533, 0.7121], ["N", "2i", 0.0162, 0.9364, 0.8887], ["N", "2i", 0.4595, 0.3069, 0.6774], ["Cl", "2i", 0.1205, 0.7531, 0.4368]], "relaxed_in": "r²SCAN+rVV10", "starting_structure": "a measured one from the Crystallography Open Database"}, "values": {"sites": {"C1": {"Vzz_1e21_V_per_m2": 1.95, "asymmetry": 0.59}, "C2": {"Vzz_1e21_V_per_m2": 1.93, "asymmetry": 0.3}, "C3": {"Vzz_1e21_V_per_m2": 2.03, "asymmetry": 0.36}, "C4": {"Vzz_1e21_V_per_m2": 2.75, "asymmetry": 0.3}, "C5": {"Vzz_1e21_V_per_m2": 2.75, "asymmetry": 0.77}, "C6": {"Vzz_1e21_V_per_m2": 3.86, "asymmetry": 0.12}, "C7": {"Vzz_1e21_V_per_m2": -2.87, "asymmetry": 0.5}, "C8": {"Vzz_1e21_V_per_m2": 2.54, "asymmetry": 0.34}, "H1": {"Vzz_1e21_V_per_m2": 2.54, "asymmetry": 0.05, "isotope": "2H", "quadrupole_coupling_size_MHz": 0.175, "highest_NQR_line_MHz": 0.134}, "H2": {"Vzz_1e21_V_per_m2": 2.52, "asymmetry": 0.07, "isotope": "2H", "quadrupole_coupling_size_MHz": 0.174, "highest_NQR_line_MHz": 0.134}, "H3": {"Vzz_1e21_V_per_m2": 2.61, "asymmetry": 0.06, "isotope": "2H", "quadrupole_coupling_size_MHz": 0.18, "highest_NQR_line_MHz": 0.138}, "H4": {"Vzz_1e21_V_per_m2": 2.67, "asymmetry": 0.09, "isotope": "2H", "quadrupole_coupling_size_MHz": 0.185, "highest_NQR_line_MHz": 0.143}, "H5": {"Vzz_1e21_V_per_m2": 2.7, "asymmetry": 0.05, "isotope": "2H", "quadrupole_coupling_size_MHz": 0.187, "highest_NQR_line_MHz": 0.143}, "H6": {"Vzz_1e21_V_per_m2": 2.52, "asymmetry": 0.06, "isotope": "2H", "quadrupole_coupling_size_MHz": 0.174, "highest_NQR_line_MHz": 0.133}, "H7": {"Vzz_1e21_V_per_m2": 2.88, "asymmetry": 0.06, "isotope": "2H", "quadrupole_coupling_size_MHz": 0.199, "highest_NQR_line_MHz": 0.152}, "H8": {"Vzz_1e21_V_per_m2": 2.71, "asymmetry": 0.05, "isotope": "2H", "quadrupole_coupling_size_MHz": 0.188, "highest_NQR_line_MHz": 0.143}, "H9": {"Vzz_1e21_V_per_m2": 2.76, "asymmetry": 0.02, "isotope": "2H", "quadrupole_coupling_size_MHz": 0.191, "highest_NQR_line_MHz": 0.144}, "N1": {"Vzz_1e21_V_per_m2": -10.8, "asymmetry": 0.06, "isotope": "14N", "quadrupole_coupling_size_MHz": 5.33, "highest_NQR_line_MHz": 4.08}, "N2": {"Vzz_1e21_V_per_m2": -9.37, "asymmetry": 0.17, "isotope": "14N", "quadrupole_coupling_size_MHz": 4.63, "highest_NQR_line_MHz": 3.67}, "Cl": {"Vzz_1e21_V_per_m2": 34.1, "asymmetry": 0.16, "Vzz_axis": "towards a neighbouring C", "isotope": "35Cl", "quadrupole_coupling_size_MHz": 67.3, "highest_NQR_line_MHz": 33.8}}}, "ground_state": {"method": "r²SCAN+rVV10", "program": "dft", "energy_above_hull_meV_per_atom": 263, "magnetic_order": "none"}, "notes_on_the_results": {"notes": ["By Löwdin's projections, Cl's p orbital along the axis of Vzz holds 1.28 electrons, and the two across it 1.93 each on average. These counts move charge from anions to cations, so they compare only between sites with like neighbours, and to about 0.03 electron. In our tests such counts followed large changes of a gradient, but not always those of about 10%.", "The remaining notes are on the crystal's structure and ground state.", "Its volume ends 8% smaller than in the measured structure from which it began. The calculation leaves out thermal and zero-point expansion."]}, "run_times": {"this_property": ["r²SCAN+rVV10 single point with electric field gradients (40 atoms, 120 k-points): 16 s on 16 vCPUs (AMD EPYC).", "r²SCAN+rVV10 single point (40 atoms, 120 k-points): 28 s on 16 vCPUs (AMD EPYC).", "Together these used 12 vCPU-minutes."]}}